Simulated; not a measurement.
{"material": "amorphous SiO₂/largely crystalline HfO₂ with an oxide layer of 75% Y and 25% Li", "family": "dipole layers between amorphous silica and largely crystalline hafnia", "design": {"dopant": "Li", "codopant": "Y", "share": 75}, "added_cations_1e14_per_cm2": {"Li": 1.81, "Y": 5.44}, "method": "Learned potentials made this structure. NEP89 quenched the two films, and PET-MAD relaxed them, and then, with every mass set to 25 u, melted the middle of the stack at 5000 K, held it at 3200 K for 4.5 ps, cooled it to 1400 K in 9 ps and then to 100 K, and relaxed it. r²SCAN at 500 eV (PAW, Γ point, dipole correction) then relaxed it for up to 12 steps, towards 0.12 eV/Å. Atoms tagged 0 stayed where the potentials put them, and those tagged 2 moved as one body. The undoped stacks' and crystalline oxides' values were calculated beforehand in the DFT code, with the same PAW files. A threshold shift is the vacuum step of a blank, which is the same stack with a layer of HfO₂, less this stack's.", "check_against_measurements": "This method missed its check: for six elements, differences between mean shifts were 0.32 V off, where 0.25 was allowed and predicting no change gives 0.44. That supports a large change's direction, and not its size. The other quantities are unchecked. No measured shift was compared for Li. Measured with Y alone, in other stacks: −0.14 V for 0.1 nm of its oxide, and −0.22 V for 0.7 nm (Zheng et al., IEEE Transactions on Electron Devices, 2022).", "limits": "There is no silicon channel, gate metal or fixed charge, and the layer was put at the interface by hand. The potentials have no explicit long-range electrostatics. PET-MAD's energies favour large dipoles more than r²SCAN's do, so it probably exaggerates differences between layers. The slab's free faces can set its gap. The melt's height is fixed by an assumed volume for each oxide, which the added thickness mostly repeats.", "note": "This is one small glass. Its step scatters from glass to glass by 0.6 to 1.2 V, depending on the layer, so only the mean of many is a prediction. A state's shares are as the DFT code divides it among the atoms, and another division would give other shares.", "zero_of_the_shifts": "The blank only adds HfO₂ to HfO₂, which should shift nothing, yet its vacuum step lies 0.26 ± 0.05 V from that of the stack with no layer, for an unknown cause. So the zero of these shifts is unsure by about that much, and those from the blank were mostly more negative than the measured ones.", "threshold_shift_of_all_cells_V": {"mean": -0.529, "standard_error": 0.073, "cells": 128, "mean_from_the_stack_with_no_layer": -0.265}, "r2SCAN": {"vacuum_step_hafnia_less_silica_eV": -0.205, "slab_gap_eV": 4.259, "highest_filled_state_shares": {"O": 0.96, "Si": 0.0, "Hf": 0.04, "Y": 0.0, "Li": 0.0}, "lowest_empty_state_shares": {"O": 0.62, "Si": 0.12, "Hf": 0.12, "Y": 0.11, "Li": 0.03}, "threshold_shift_V": -1.722, "largest_force_left_eV_per_angstrom": 0.176, "dopants": {"Li": {"effective_coordination_number": 3.1, "oxygen_bond_angstrom": 1.962, "share_of_its_oxygens_on_Si": 0.67, "share_of_its_oxygens_on_Hf": 0.33}, "Y": {"effective_coordination_number": 5.68, "oxygen_bond_angstrom": 2.277, "share_of_its_oxygens_on_Si": 0.48, "share_of_its_oxygens_on_Hf": 0.55}}, "Si_O_Si_bridges": 43, "oxygens_on_one_Si": 10, "O_O_bonds": 0}, "structure_from_the_learned_potentials": {"cell_angstrom": [10.5, 10.5, 28.0], "elements": "O O O O Si O O Si Si Si O O Si O O O O Si Si O O O O O Si Si O Si O O O O O Si Si Si O Si Si Si Si O O O O O O Si O O O O O O O O O O Si Si Si O O Si O O Si O O O Si O O O O O Hf O O Hf O O O O Hf O O O O O O O Hf O Hf O Hf O O Hf O O Hf Hf Hf Hf O Hf Hf O O Hf O O Hf O O O O O O Hf Hf O Hf O O O O O Hf Hf Hf O O Hf O Hf O O Hf O O O Y O O Li Y O Y O O O O O Y Y O O Y Li", "tags": "101101000001100010010001011001010111111110001101100101011110111010010001211112222122122111112211122211121112211212122121211121121212222212211222111111111111111111", "positions_angstrom": [[2.406, 6.78, 10.092], [8.428, 9.501, 7.202], [1.256, 2.628, 9.367], [1.622, 5.896, 12.488], [6.46, 1.243, 5.725], [8.71, 8.318, 12.079], [7.334, 5.438, 5.442], [0.918, 10.482, 6.239], [5.293, 10.36, 7.97], [8.407, 6.592, 5.9], [3.147, 2.494, 5.808], [9.503, 5.308, 12.814], [7.402, 8.162, 11.154], [2.041, 4.934, 5.778], [6.105, 4.55, 7.692], [6.341, 0.931, 7.318], [5.028, 0.042, 9.538], [0.314, 2.493, 8.052], [7.405, 8.448, 7.897], [1.848, 10.101, 9.792], [0.814, 1.424, 6.962], [8.409, 8.034, 5.07], [5.873, 8.886, 7.508], [5.103, 5.202, 9.955], [0.693, 5.272, 6.646], [6.129, 10.482, 12.784], [5.556, 1.226, 11.79], [3.574, 0.929, 5.853], [9.287, 2.164, 8.445], [5.158, 2.698, 9.509], [3.861, 0.274, 7.329], [0.508, 0.148, 11.997], [2.281, 0.068, 5.341], [0.52, 9.564, 9.022], [2.815, 5.843, 11.33], [0.252, 5.183, 11.864], [2.815, 4.267, 10.857], [0.938, 6.676, 9.38], [8.869, 1.306, 9.773], [5.717, 3.842, 14.116], [1.944, 0.048, 11.346], [7.872, 6.982, 7.392], [10.147, 10.115, 5.291], [5.003, 0.852, 5.055], [6.306, 9.204, 11.782], [0.16, 8.061, 9.489], [0.218, 3.897, 7.311], [5.763, 1.339, 10.175], [3.009, 9.85, 12.278], [9.927, 5.966, 5.875], [1.153, 6.205, 7.874], [5.78, 4.411, 12.527], [7.592, 0.254, 5.065], [9.754, 10.454, 9.497], [3.555, 4.084, 7.819], [7.283, 1.044, 9.751], [4.172, 6.369, 12.028], [5.322, 2.273, 14.271], [1.78, 3.006, 10.834], [6.264, 4.364, 6.06], [5.551, 5.622, 11.466], [7.508, 0.492, 13.478], [0.105, 5.617, 10.312], [4.898, 4.13, 8.732], [9.05, 2.015, 11.194], [6.743, 2.852, 5.61], [3.355, 4.049, 6.193], [0.59, 3.56, 11.836], [0.94, 9.397, 7.443], [4.732, 4.597, 5.505], [8.635, 9.6, 5.592], [7.524, 8.408, 9.538], [4.583, 9.477, 21.13], [3.214, 9.616, 17.162], [5.828, 0.784, 19.186], [3.382, 2.51, 17.295], [9.729, 4.37, 17.431], [7.352, 0.731, 22.889], [2.054, 9.475, 20.923], [0.812, 2.478, 22.512], [7.351, 7.733, 22.901], [8.555, 6.032, 17.35], [7.351, 4.226, 22.895], [4.908, 4.231, 22.938], [1.986, 9.273, 18.802], [4.908, 7.725, 22.94], [4.587, 2.48, 21.124], [0.695, 7.698, 19.217], [0.252, 4.088, 15.658], [5.889, 2.321, 17.101], [8.388, 0.76, 19.286], [9.662, 1.64, 14.475], [6.056, 2.478, 22.518], [9.83, 9.477, 21.132], [0.869, 2.145, 15.477], [0.691, 9.209, 17.213], [2.013, 2.613, 18.794], [4.909, 0.73, 22.94], [7.302, 5.986, 20.94], [6.055, 9.477, 22.521], [5.998, 4.17, 18.983], [6.03, 7.834, 18.843], [4.546, 0.757, 17.717], [0.806, 5.978, 22.514], [9.725, 7.765, 17.737], [7.183, 9.562, 18.715], [5.831, 9.853, 17.028], [3.468, 7.728, 21.409], [6.051, 5.979, 22.521], [1.906, 0.401, 14.871], [0.029, 8.486, 14.476], [8.715, 7.729, 21.423], [2.325, 3.053, 14.418], [7.301, 9.479, 20.936], [7.061, 6.03, 18.79], [4.585, 5.98, 21.121], [10.164, 4.232, 22.942], [4.692, 4.648, 15.084], [2.105, 7.731, 22.887], [8.52, 4.206, 19.272], [9.831, 5.981, 21.128], [1.868, 5.986, 18.741], [7.293, 2.47, 18.818], [2.947, 0.7, 19.222], [3.471, 4.229, 21.406], [3.24, 7.698, 19.068], [7.334, 3.668, 14.445], [2.058, 2.48, 20.923], [2.961, 7.555, 15.118], [2.105, 4.225, 22.88], [4.697, 4.218, 17.453], [3.473, 0.728, 21.406], [8.719, 4.23, 21.421], [10.164, 0.729, 22.941], [9.834, 2.482, 21.128], [0.81, 9.475, 22.513], [3.152, 5.607, 17.14], [8.722, 0.729, 21.418], [2.104, 0.726, 22.877], [8.488, 7.725, 19.341], [1.663, 9.015, 15.47], [2.055, 5.984, 20.928], [10.162, 7.726, 22.945], [7.307, 2.484, 20.934], [4.643, 7.799, 17.133], [8.438, 9.192, 17.204], [5.796, 5.911, 17.18], [4.071, 8.596, 13.112], [9.55, 10.027, 13.281], [8.457, 2.783, 17.092], [8.947, 3.111, 12.989], [0.609, 6.253, 17.098], [0.727, 1.938, 17.449], [2.51, 1.687, 11.426], [5.039, 10.117, 13.89], [3.283, 4.258, 19.242], [7.298, 1.669, 15.51], [2.31, 5.289, 15.167], [6.769, 6.654, 11.403], [0.729, 4.258, 18.817], [3.512, 1.27, 13.564], [9.408, 7.119, 13.453]]}, "structure_after_r2SCAN": {"cell_angstrom": [10.5, 10.5, 28.0], "elements": "O O O O Si O O Si Si Si O O Si O O O O Si Si O O O O O Si Si O Si O O O O O Si Si Si O Si Si Si Si O O O O O O Si O O O O O O O O O O Si Si Si O O Si O O Si O O O Si O O O O O Hf O O Hf O O O O Hf O O O O O O O Hf O Hf O Hf O O Hf O O Hf Hf Hf Hf O Hf Hf O O Hf O O Hf O O O O O O Hf Hf O Hf O O O O O Hf Hf Hf O O Hf O Hf O O Hf O O O Y O O Li Y O Y O O O O O Y Y O O Y Li", "tags": "101101000001100010010001011001010111111110001101100101011110111010010001211112222122122111112211122211121112211212122121211121121212222212211222111111111111111111", "positions_angstrom": [[2.507, 6.778, 10.035], [8.428, 9.501, 7.202], [1.279, 2.613, 9.347], [1.748, 5.9, 12.423], [6.46, 1.243, 5.725], [8.742, 8.37, 12.024], [7.334, 5.438, 5.442], [0.918, 10.482, 6.239], [5.293, 10.36, 7.97], [8.407, 6.592, 5.9], [3.147, 2.494, 5.808], [9.597, 5.394, 12.718], [7.433, 8.156, 11.128], [2.041, 4.934, 5.778], [6.105, 4.55, 7.692], [6.341, 0.931, 7.318], [5.023, 0.052, 9.53], [0.314, 2.493, 8.052], [7.405, 8.448, 7.897], [1.909, 10.075, 9.777], [0.814, 1.424, 6.962], [8.409, 8.034, 5.07], [5.873, 8.886, 7.508], [5.107, 5.251, 9.894], [0.693, 5.272, 6.646], [6.166, 10.435, 12.755], [5.573, 1.186, 11.765], [3.574, 0.929, 5.853], [9.287, 2.164, 8.445], [5.194, 2.708, 9.509], [3.861, 0.274, 7.329], [0.498, 0.222, 11.869], [2.281, 0.068, 5.341], [0.56, 9.564, 9.03], [2.929, 5.819, 11.252], [0.368, 5.201, 11.827], [2.893, 4.237, 10.791], [1.014, 6.69, 9.374], [8.885, 1.287, 9.756], [5.882, 3.858, 13.982], [1.966, 0.032, 11.337], [7.872, 6.982, 7.392], [10.147, 10.115, 5.291], [5.003, 0.852, 5.055], [6.284, 9.14, 11.76], [0.221, 8.061, 9.514], [0.218, 3.897, 7.311], [5.791, 1.334, 10.16], [2.907, 9.757, 12.352], [9.927, 5.966, 5.875], [1.153, 6.205, 7.874], [5.881, 4.319, 12.346], [7.592, 0.254, 5.065], [9.78, 10.447, 9.458], [3.555, 4.084, 7.819], [7.301, 0.995, 9.735], [4.267, 6.332, 11.994], [5.494, 2.3, 14.218], [1.841, 2.984, 10.8], [6.264, 4.364, 6.06], [5.634, 5.602, 11.397], [7.558, 0.434, 13.388], [0.212, 5.599, 10.271], [4.898, 4.13, 8.732], [9.064, 2.03, 11.147], [6.743, 2.852, 5.61], [3.355, 4.049, 6.193], [0.673, 3.568, 11.805], [0.94, 9.397, 7.443], [4.732, 4.597, 5.505], [8.635, 9.6, 5.592], [7.539, 8.425, 9.521], [4.952, 9.825, 20.705], [3.79, 9.932, 16.795], [6.159, 1.077, 18.843], [3.74, 2.846, 16.939], [10.028, 4.717, 17.042], [7.72, 1.079, 22.465], [2.422, 9.823, 20.499], [1.18, 2.826, 22.087], [7.72, 8.081, 22.476], [8.897, 6.402, 16.892], [7.72, 4.574, 22.471], [5.277, 4.579, 22.513], [2.431, 9.608, 18.343], [5.277, 8.073, 22.516], [4.956, 2.828, 20.7], [1.062, 8.039, 18.762], [0.462, 4.274, 15.257], [6.248, 2.781, 16.845], [8.759, 1.126, 18.857], [9.763, 1.715, 14.283], [6.425, 2.826, 22.094], [10.199, 9.825, 20.708], [1.012, 2.309, 15.2], [1.23, 9.383, 16.691], [2.359, 2.905, 18.404], [5.278, 1.078, 22.516], [7.671, 6.334, 20.516], [6.424, 9.825, 22.097], [6.372, 4.598, 18.676], [6.403, 8.258, 18.221], [4.951, 1.132, 17.33], [1.175, 6.326, 22.09], [10.128, 8.092, 17.263], [7.62, 9.95, 18.262], [6.525, 10.611, 16.521], [3.837, 8.076, 20.984], [6.42, 6.327, 22.097], [2.001, 0.611, 14.574], [0.245, 8.494, 14.193], [9.084, 8.077, 20.998], [2.542, 3.191, 14.18], [7.67, 9.827, 20.512], [7.421, 6.439, 18.351], [4.954, 6.328, 20.697], [10.532, 4.58, 22.518], [4.889, 4.778, 14.856], [2.474, 8.079, 22.463], [8.891, 4.596, 18.85], [10.2, 6.329, 20.704], [2.201, 6.306, 18.359], [7.648, 2.864, 18.442], [3.322, 1.022, 18.819], [3.84, 4.577, 20.982], [3.606, 8.0, 18.66], [7.482, 3.774, 14.278], [2.427, 2.828, 20.499], [3.313, 7.705, 14.688], [2.474, 4.573, 22.456], [5.052, 4.543, 17.164], [3.842, 1.076, 20.982], [9.088, 4.578, 20.996], [10.533, 1.077, 22.516], [10.203, 2.83, 20.704], [1.179, 9.823, 22.089], [3.528, 5.996, 16.796], [9.09, 1.077, 20.994], [2.473, 1.074, 22.453], [8.856, 8.098, 18.878], [1.96, 9.147, 14.871], [2.424, 6.332, 20.503], [10.531, 8.074, 22.52], [7.676, 2.832, 20.51], [4.857, 7.928, 16.652], [8.941, 9.596, 16.734], [6.179, 6.191, 16.744], [4.188, 8.521, 13.01], [9.597, 10.09, 13.213], [8.851, 3.061, 16.758], [9.028, 3.228, 12.875], [0.965, 6.484, 16.652], [1.103, 2.062, 17.138], [2.587, 1.654, 11.358], [5.041, 10.105, 13.829], [3.626, 4.595, 18.851], [7.6, 1.684, 15.38], [2.54, 5.427, 14.899], [6.858, 6.623, 11.344], [1.092, 4.544, 18.35], [3.685, 1.418, 13.425], [9.508, 7.176, 13.341]]}, "run_times": ["melt and quench of 2 cells with the learned potential PET-MAD, 64 runs (162 atoms): 1,920 to 5,790 s each on 4 vCPUs (AMD EPYC, Intel Xeon).", "r²SCAN relaxation, 128 runs (162 atoms): 92 to 1,271 s each on 16 vCPUs (AMD EPYC, Intel Xeon).", "HSE06 single point, 4 runs (162 atoms): 438 to 804 s each on 16 vCPUs (AMD EPYC, Intel Xeon)."]}